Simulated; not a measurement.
{"formula": "NbV6Mo2", "space_group": "C2/m", "property": "orbital make-up of the electronic states", "method": {"name": "r²SCAN, with Löwdin's projections of the states", "program": "our DFT code", "known_error": "In our tests on 61 crystals, our DFT code and VASP agreed within 0.05 eV on a centre and 1 point on a share nine times in ten, but another choice of orbitals often changes a share by 10 to 60% of itself, and typically moves a centre by 0.1 eV, or by 0.3 for an early metal's d and 0.7 for a metal's p."}, "notes": ["Our DFT code projects the states on free atoms' orbitals, made orthogonal by Löwdin's method, and our own script averages over energy, so counts and shares are approximate.", "A shell's centre is the mean energy of the middle 80% of its filled states, over all its element's atoms, and its marks are the means around their 10% and 90% points. Its count includes its share of the bonds, so a formally empty shell has one too.", "Energies are from the Fermi level, and states are counted down to −17 eV. A shell may have gaps between its marks, so its centre is a mean and needn't be a level. Weight in a distant band can pull a mark far out, and the centre too.", "Densities of states are of both spins, and are converged to about 5%, except beside narrow peaks and in dips. Those at the Fermi level are averaged over about 0.1 eV, so beside a steep edge they take in its tail.", "The rest of the states lies in shells that aren't named, such as most elements' outer s, or in no orbital, as between the atoms. Most metals' empty p shells aren't projected on, so their neighbours' counts and shares take in part of that weight."], "caution": "The crystal's structure or ground state is in some doubt; see the notes after the results.", "values": {"filled_shells": {"Nb 4d": {"electrons_per_atom": 4.4, "centre_eV": -2.08, "lower_mark_eV": -3.7, "upper_mark_eV": -0.5}, "V 3d": {"electrons_per_atom": 3.9, "centre_eV": -1.42, "lower_mark_eV": -3.2, "upper_mark_eV": -0.3}, "Mo 4d": {"electrons_per_atom": 5.4, "centre_eV": -2.2, "lower_mark_eV": -3.7, "upper_mark_eV": -0.7}}, "states_at_the_fermi_level_per_eV_per_atom": 1.2, "mean_states_per_eV_per_atom_in_ranges_from_the_fermi_level": {"−1.5 to 0 eV": 1.52, "−0.3 to 0 eV": 1.35, "0 to 0.3 eV": 1.0, "0 to 1.5 eV": 0.71}, "shares_at_the_fermi_level_percent": {"V 3d": 72, "Mo 4d": 9, "Nb 4d": 6, "the rest": 13}, "states_at_the_fermi_level_per_eV_per_atom_of_its_element": {"Nb 4d": 0.67, "V 3d": 1.3, "Mo 4d": 0.46}}, "structure": {"cell": {"a": 9.637, "b": 3.065, "c": 9.173, "beta": 107.76}, "sites": [["Nb", "2a", 0, 0, 0], ["V", "4i", 0.0092, 0, 0.3408], ["V", "4i", 0.3322, 0, 0.12], ["V", "4i", 0.3367, 0, 0.4427], ["Mo", "4i", 0.3246, 0, 0.7688]], "relaxed_in": "r²SCAN", "starting_structure": "a calculated one from the Alexandria database"}, "ground_state": {"method": "r²SCAN", "program": "our DFT code", "energy_above_hull_meV_per_atom": 43, "magnetic_order": "ferromagnetic", "kind_of_order_is_decided_in_this_method": false}, "notes_on_the_results": {"notes": ["Within 1.5 eV of the Fermi level the density of states, per eV and atom and averaged over about 0.1 eV, is highest (1.63) at −0.60 eV. It stays above half of that from −2.28 to +0.28 eV, which reaches beyond those 1.5 eV. Within 1.5 eV of the Fermi level it is lowest (0.49) at +0.75 eV.", "The remaining notes are on the crystal's structure and ground state.", "The magnetic order is undecided, since the lowest states are too close to rank with confidence. DFT often gives a metal weak moments that the real one lacks, so this one's may not be real."]}, "run_times": {"this_property": ["Our DFT code, r²SCAN single point with density of states (9 atoms, 12×12×12 k-mesh, 23×23×23 k-mesh for the density of states, spin-polarised): 6.3 min on 16 vCPUs (AMD EPYC)."]}}